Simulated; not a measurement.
{"series": "The resistance of grain boundaries in ZrN (rock salt): symmetric tilt about [-111]", "what_changes": "the tilt angle, which is 0° on (110). A member keeps its usual name, which may be another description of the same boundary.", "about": "These values are gathered from the members' own records, and the series may have further members that aren't given here. A pair of members is compared in the methods that have both. The methods disagree on it if two put it in opposite orders, each by more than any stated margin, and it's otherwise too close to tell if one is within that margin. Signs are counted likewise. A percentage is null where the mean size is within the margin. Agreement between methods doesn't show that they're right.", "quantities": [{"quantity": "the specific resistance at 300 K, in fΩ m²", "methods_and_checks": ["Landauer transmission from plane-wave DFT, in r²SCAN, PBEsol and LAK (the meta-GGA of Lebeda, Aschebrock and Kümmel), across one flat, ordered boundary that r²SCAN relaxed from potentials' proposals. The resistance leaves out the perfect crystals' ballistic one. We found no usable measurement of the resistance of a boundary or fault in such a compound. On elemental metals' clean boundaries this method missed its lab check, as in earlier studies, since real polycrystals resisted up to several times as much."], "members": [{"member": "Σ7 (321)[-111] symmetric tilt boundary, at 38.2°", "note": "In the transmission's longer slab r²SCAN leaves a force of 0.16 eV/Å on a relaxed atom.", "r²SCAN": 1.16, "PBEsol": 1.14, "LAK": 1.18}, {"member": "Σ3 (112)[1-10] symmetric tilt boundary, at 60.0°", "r²SCAN": 1.51, "PBEsol": 1.47, "LAK": 1.55}], "agreement": {"margin": 0.02, "all methods": {"on_each_member's_sign": {"agree": 2, "disagree": 0}, "on_each_pair's_order": {"agree": 1, "disagree": 0}}, "PBEsol against r²SCAN": {"on_each_member's_sign": {"agree": 2, "disagree": 0}, "on_each_pair's_order": {"agree": 1, "disagree": 0}, "mean_difference": -0.03, "mean_absolute_difference_as_percent_of_the_mean_size": 2.2, "mean_absolute_difference_in_changes_between_members_as_percent_of_their_mean_size": 5.7}, "LAK against r²SCAN": {"on_each_member's_sign": {"agree": 2, "disagree": 0}, "on_each_pair's_order": {"agree": 1, "disagree": 0}, "mean_difference": 0.03, "mean_absolute_difference_as_percent_of_the_mean_size": 2.2, "mean_absolute_difference_in_changes_between_members_as_percent_of_their_mean_size": 5.7}}}]}